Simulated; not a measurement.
{"formula": "La2O3", "space_group": "P-3m1", "property": "the elastic constants, and the bulk, shear and Young's moduli", "method": {"name": "small strains, starting from the crystal as relaxed in BLYP", "program": "our DFT code", "run_in": "BLYP", "as_run": ["Our DFT code strained the relaxed crystal, in BLYP."], "by_quantity": ["bulk modulus: BLYP, Hill's mean"], "in_general": "The cell is strained slightly along each independent direction, its atoms are relaxed, and the elastic constants are read from the stresses, in the ground state's own method and magnetic order. The moduli are Hill's means for a dense polycrystal at 0 K. They say how a perfect crystal gives at first, and nothing of when it yields or breaks. Our DFT code, VASP or ABINIT gives the forces and stresses, and our own scripts fit the constants to them. Outside our DFT code they also relax the atoms, and they correct VASP's stress for its cutoff."}, "notes": ["Our DFT code strained the relaxed crystal, in BLYP."], "caution": "Some of these results are doubtful; see the notes after them.", "structure": {"cell": {"a": 3.976, "c": 6.332}, "sites": [["La", "2d", "1/3", "2/3", 0.2489], ["O", "1a", 0, 0, 0], ["O", "2d", "1/3", "2/3", 0.6448]], "relaxed_in": "BLYP", "starting_structure": "a calculated one from the Materials Project"}, "values": {"bulk_modulus_in_GPa": 107, "shear_modulus_in_GPa": 31, "Young's_modulus_in_GPa": 85}, "notes_on_the_results": {"notes": ["Elastic constants in GPa (atoms relaxed under strains of about 1%, x along a and y in the plane of a and b): C₁₁ = 184, C₁₂ = 109, C₁₃ = 71.0, C₃₃ = 128, C₄₄ = 49.4, C₁₄ = 34.0.", "A polycrystal, by Hill's mean: bulk modulus 107 GPa, shear modulus 30.9 GPa, Young's modulus 84.6 GPa, Poisson's ratio 0.37. The crystal is so anisotropic that the mean is only a rough guide, since Reuss's and Voigt's bounds put the shear modulus between 18.2 and 43.6 GPa."]}, "run_times": {"this_calculation": ["Our DFT code, BLYP relaxation in a fixed cell for the elastic constants, 5 runs (5 atoms, 243 k-points): from 4 s (1 step) to 8 s (4 steps) on 4 vCPUs (AMD EPYC), summing to 33 s."]}}